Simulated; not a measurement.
{"material": "A free film of tetragonal (P4₂/nmc) Hf0.5Zr0.5O2 with (101) faces, 6 layers of cations thick, at its crystal's own lattice, bare, doped with 1 × (1 Be for Hf and 1 O vacancy) in the cell", "series": ["A free film of tetragonal (P4₂/nmc) Hf0.5Zr0.5O2 with (101) faces, 6 layers of cations thick, at its crystal's own lattice, bare, doped with 1 × (a dopant's neutral group) in the cell. What changes is the dopant.", "A free film of a compound in the phase tetragonal (P4₂/nmc) with (101) faces, 6 layers of cations thick, at its crystal's own lattice, bare, doped with 1 × (1 Be for the host's cation and 1 O vacancy) in the cell. What changes is the compound.", "A free film of Hf0.5Zr0.5O2, 6 layers of cations thick, with 4 in each, at its crystal's own lattice, doped with 1 × (1 Be for Hf and 1 O vacancy) in the cell. What changes is the phase and its face."], "method": "Plane-wave PAW DFT in VASP 6.6.1, with static nuclei and a 600 eV cutoff, on a neutral periodic film of Zr12Hf11BeO47 with 14 Å of vacuum and a dipole correction. It was cut from the crystal's r²SCAN+rVV10 structure (indexed on a cell of 3.580, 3.580 and 5.181 Å at 90.0°, 90.0° and 90.0°), with a face of 7.159 × 7.243 Å at 60.4°. Hf and Zr fill alternate planes, which cross the film. Energies are on a 1×2 k-mesh that is shifted off Γ. Levels are on a 2×2 one with Γ, which can miss a band's edge, and so are HSE06's energies, as differences from r²SCAN+rVV10's. One-shot HSE06 is HSE06's energy and levels on r²SCAN+rVV10's orbitals, without self-consistency. There is no vibrational energy, substrate or electrode. The cell has 24 cation sites, 4 in each layer, so the dopants aren't dilute. At each depth the learned potential PET-MAD, with an electrostatic term of ours, searched their sites and surroundings, from the undoped film's r²SCAN+rVV10 structure. The dopants stay in the named layers of cations, or for an anion beside them, and anything that only balances their charge may lie about a layer further. The middle is only 2 layers under a face's, so it isn't the bulk. It is both central layers, which dopants may share, so the sign of the vacuum's step there can depend on which the search took. A dopant may also take a Zr's place, and that Zr then takes a nearby Hf's in its layer. r²SCAN+rVV10 relaxed the lowest few, with every atom free and steps from PET-MAD, and the other functionals' values are single points on the lowest that keeps the phase, or failing that the lowest. For the solution energy the undoped film takes up 1 cation of wurtzite BeO and gives off 1 cation of monoclinic HfO2. By our own mark, a doped film keeps its phase if the bonds of the half of its cations that lie furthest from the dopants are, as vectors, within 0.16 Å of the undoped film's on average.", "known_errors": ["r²SCAN+rVV10's segregation energies, against 4 estimated from annealed surfaces (Y in ZrO2 and Al2O3, Ca in MgO and Mg in Al2O3): 143% off on average (our mark is 50%), and 3 are too large in size; 4 of 4 have the right sign. This missed our marks. Their trends across dopants, and the solution energies, are unchecked.", "The crystals' ionisation energies in HSE06, one-shot or self-consistent, against 9 from photoemission on oxides and GaN: 7% off on average (our mark is 10%), and 3 are too large in size; the changes between them are 71% off (mark 50%), and 24 of 27 go the right way. This missed our marks.", "A search with twice the effort, from another seed, found a lower form, by over 0.05 eV a cell, in 3 of 35 of the dopants' depths that keep their phase. The largest gain was 1.05 eV a cell, or 70% of their mean solution energy.", "In PBEsol, Quantum ESPRESSO's energies for each area differ from VASP's by 1.1% on average, in 82 of our bare films.", "On average over the 306 of our bare Hf0.5Zr0.5O2 films that had both, one-shot HSE06 differs from self-consistent HSE06 by 0.2% in the energy for each area, +0.05 eV (+0.6%) in the ionisation energy and +0.13 eV (+2.4%) in the gap.", "A dopant's own empty level may be further off. One-shot gaps are wider than self-consistent ones by 10% in TiO2, 32% in CeO2, and within 5% of them in our other compounds that had both.", "A doped film often has several nearly tied forms, and which is lowest can change the vacuum's step by 1 eV, or as much as its whole size."], "doubts": ["Some of these results are doubtful; see the notes after them."], "thickness_at_the_crystal's_density_nm": 1.77, "segregation_energy_eV_per_Be": {"about": "The film's energy with the dopants there, over that with them in its middle.", "in the top layer": {"r²SCAN+rVV10": -1.528, "r²SCAN": -1.435, "PBEsol": -1.333, "LDA": -1.536, "one-shot HSE06": -1.486, "methods_agree_on_the_sign": "yes"}, "in the second layer": {"r²SCAN+rVV10": -0.97, "r²SCAN": -0.922, "PBEsol": -0.939, "LDA": -1.131, "one-shot HSE06": -1.001, "methods_agree_on_the_sign": "yes"}}, "about_the_edges": "Against the vacuum beside each face. The film's own edges are its last filled and first empty levels, wherever in the film they lie.", "the_undoped_film's_own_edges_eV": {"r²SCAN+rVV10": {"top": {"ionisation_energy": 7.13, "electron_affinity": 2.75}, "bottom": {"ionisation_energy": 7.14, "electron_affinity": 2.77}, "gap": 4.37}, "one-shot HSE06": {"top": {"ionisation_energy": 7.87, "electron_affinity": 2.24}, "bottom": {"ionisation_energy": 7.89, "electron_affinity": 2.26}, "gap": 5.63}}, "about_the_sites": "Coordinations are Hoppe's effective ones, with their weighted bond lengths, and charges are Bader's. A vacancy's place is the undoped film's O site that is left over when the others are paired with the doped film's anions. Those often move so that two or more sites share the vacancy, and another of them, a few Å away, could then as well have been given.", "with_the_dopants": {"in the top layer": {"search": "PET-MAD relaxed 582 starts, of which 95 left the phase, and r²SCAN+rVV10 relaxed 4. Of PET-MAD's starts, 8 came from the forms that like dopants or hosts take. The others ended -0.38 (out of the phase), +0.01 and +0.02 eV from this one.", "r²SCAN+rVV10_change_in_the_bonds_far_from_them_A": 0.01, "that_change_in_each_layer_from_the_top_A": [0.76, 0.22, 0.05, 0.02, 0.01, 0.01], "solution_energy_eV_per_Be": {"r²SCAN+rVV10": 1.056, "r²SCAN": 0.911, "PBEsol": 0.939, "LDA": 1.108, "one-shot HSE06": 0.756, "methods_agree_on_the_sign": "yes"}, "change_from_the_undoped_film_in_the_top's_vacuum_over_the_bottom's_eV": {"r²SCAN+rVV10": -0.07, "r²SCAN": -0.06, "PBEsol": -0.09, "LDA": -0.1}, "the_film's_own_edges_eV": {"r²SCAN+rVV10": {"top": {"ionisation_energy": 6.53, "electron_affinity": 2.68}, "bottom": {"ionisation_energy": 6.62, "electron_affinity": 2.77}, "gap": 3.85}, "one-shot HSE06": {"top": {"ionisation_energy": 7.29, "electron_affinity": 2.17}, "bottom": {"ionisation_energy": 7.38, "electron_affinity": 2.26}, "gap": 5.12}}, "r²SCAN+rVV10_sites": [{"what": "Be", "depth_under_the_top_layer_A": 0.48, "coordination": 3.0, "bond_A": 1.565, "bader_charge_e": 1.73}, {"what": "O vacancy", "depth_under_the_top_layer_A": 0.59, "distances_to_those_before_A": [3.34]}]}, "in the second layer": {"search": "PET-MAD relaxed 654 starts, of which 160 left the phase, and r²SCAN+rVV10 relaxed 4. Of PET-MAD's starts, 12 came from the forms that like dopants or hosts take. The others ended -0.49 (out of the phase), +0.00 and +0.02 eV from this one.", "r²SCAN+rVV10_change_in_the_bonds_far_from_them_A": 0.04, "that_change_in_each_layer_from_the_top_A": [0.53, 0.55, 0.22, 0.07, 0.02, 0.03], "solution_energy_eV_per_Be": {"r²SCAN+rVV10": 1.613, "r²SCAN": 1.425, "PBEsol": 1.333, "LDA": 1.514, "one-shot HSE06": 1.24, "methods_agree_on_the_sign": "yes"}, "change_from_the_undoped_film_in_the_top's_vacuum_over_the_bottom's_eV": {"r²SCAN+rVV10": -0.87, "r²SCAN": -0.87, "PBEsol": -0.82, "LDA": -0.82}, "the_film's_own_edges_eV": {"r²SCAN+rVV10": {"top": {"ionisation_energy": 6.26, "electron_affinity": 1.92}, "bottom": {"ionisation_energy": 7.15, "electron_affinity": 2.81}, "gap": 4.34}, "one-shot HSE06": {"top": {"ionisation_energy": 7.0, "electron_affinity": 1.5}, "bottom": {"ionisation_energy": 7.89, "electron_affinity": 2.4}, "gap": 5.5}}, "r²SCAN+rVV10_sites": [{"what": "Be", "depth_under_the_top_layer_A": 3.05, "coordination": 4.0, "bond_A": 1.685, "bader_charge_e": 1.74}, {"what": "O vacancy", "depth_under_the_top_layer_A": 0.57, "distances_to_those_before_A": [3.73]}]}, "in the middle": {"search": "PET-MAD relaxed 542 starts, of which 496 left the phase, and r²SCAN+rVV10 relaxed 2. Of PET-MAD's starts, 10 came from the forms that like dopants or hosts take. The others ended -0.75 (out of the phase) eV from this one.", "r²SCAN+rVV10_change_in_the_bonds_far_from_them_A": 0.16, "that_change_in_each_layer_from_the_top_A": [0.34, 0.34, 0.55, 0.17, 0.08, 0.07], "solution_energy_eV_per_Be": {"r²SCAN+rVV10": 2.584, "r²SCAN": 2.347, "PBEsol": 2.272, "LDA": 2.644, "one-shot HSE06": 2.241, "methods_agree_on_the_sign": "yes"}, "change_from_the_undoped_film_in_the_top's_vacuum_over_the_bottom's_eV": {"r²SCAN+rVV10": -0.35, "r²SCAN": -0.35, "PBEsol": -0.32, "LDA": -0.32}, "the_film's_own_edges_eV": {"r²SCAN+rVV10": {"top": {"ionisation_energy": 6.77, "electron_affinity": 2.56}, "bottom": {"ionisation_energy": 7.14, "electron_affinity": 2.94}, "gap": 4.21}, "one-shot HSE06": {"top": {"ionisation_energy": 7.51, "electron_affinity": 2.07}, "bottom": {"ionisation_energy": 7.89, "electron_affinity": 2.44}, "gap": 5.44}}, "r²SCAN+rVV10_sites": [{"what": "Be", "depth_under_the_top_layer_A": 6.16, "coordination": 4.0, "bond_A": 1.693, "bader_charge_e": 1.74}, {"what": "O vacancy", "depth_under_the_top_layer_A": 5.27, "distances_to_those_before_A": [2.85]}]}}, "r²SCAN+rVV10_structure_with_the_dopants_in_the_top_layer": {"cell_A": [[7.159, 0.0, 0.0], [3.58, 6.297, 0.0], [0.0, 0.0, 30.5]], "fractional_positions": {"O": "0.6236 0.2575 0.7712; 0.1556 0.1646 0.7582; 0.5290 0.7913 0.7550; 0.1293 0.7701 0.7458; 0.7659 0.9471 0.7150; 0.7733 0.4000 0.7091; 0.3357 0.3818 0.7088; 0.9652 0.6209 0.6741; 0.4246 0.6396 0.6700; 0.9888 0.0517 0.6681; 0.4501 0.0497 0.6657; 0.6134 0.2752 0.6269; 0.0958 0.2935 0.6215; 0.6535 0.7195 0.6140; 0.1277 0.7282 0.6117; 0.7649 0.9528 0.5735; 0.2824 0.9466 0.5725; 0.3099 0.3834 0.5661; 0.7985 0.3898 0.5641; 0.9456 0.6102 0.5264; 0.4385 0.6159 0.5252; 0.9769 0.0458 0.5165; 0.4732 0.0475 0.5154; 0.6139 0.2730 0.4772; 0.1081 0.2750 0.4772; 0.6464 0.7076 0.4692; 0.1412 0.7117 0.4678; 0.2815 0.9367 0.4298; 0.7787 0.9380 0.4293; 0.3127 0.3718 0.4198; 0.8114 0.3722 0.4194; 0.4487 0.5965 0.3806; 0.9507 0.5959 0.3804; 0.9805 0.0376 0.3726; 0.4787 0.0395 0.3720; 0.6189 0.2622 0.3319; 0.1174 0.2628 0.3318; 0.6470 0.7018 0.3238; 0.1464 0.7022 0.3236; 0.2862 0.9228 0.2858; 0.7849 0.9231 0.2858; 0.3174 0.3648 0.2779; 0.8164 0.3659 0.2776; 0.9544 0.5892 0.2352; 0.4538 0.5893 0.2352; 0.9788 0.0344 0.2289; 0.4785 0.0345 0.2288", "Zr": "0.4537 0.0976 0.7416; 0.4648 0.5673 0.7387; 0.7779 0.9210 0.6428; 0.2810 0.9227 0.6384; 0.1206 0.2547 0.5455; 0.6235 0.2477 0.5450; 0.4622 0.5731 0.4491; 0.9625 0.5720 0.4484; 0.7999 0.8983 0.3532; 0.3001 0.8975 0.3532; 0.1405 0.2212 0.2587; 0.6406 0.2211 0.2586", "Hf": "0.9245 0.1116 0.7389; 0.7831 0.4254 0.6444; 0.2790 0.4283 0.6442; 0.6255 0.7495 0.5449; 0.1236 0.7491 0.5447; 0.9610 0.0756 0.4486; 0.4608 0.0760 0.4483; 0.2983 0.4027 0.3513; 0.7979 0.4029 0.3513; 0.6307 0.7355 0.2561; 0.1308 0.7353 0.2560", "Be": "0.9733 0.7230 0.7188"}}, "notes_on_the_results": {"doubts": ["The film with the dopants in the top layer is only metastable. Another, in which the bonds far from them change by 0.48 Å, lies 0.38 eV a cell lower in r²SCAN+rVV10. No barrier towards the lower film was calculated, so this one may only rest on a shoulder on the way there.", "The film with the dopants in the second layer is only metastable. Another, in which the bonds far from them change by 0.48 Å, lies 0.49 eV a cell lower in r²SCAN+rVV10. No barrier towards the lower film was calculated, so this one may only rest on a shoulder on the way there.", "The film with the dopants in the middle is only metastable. Another, in which the bonds far from them change by 0.44 Å, lies 0.75 eV a cell lower in r²SCAN+rVV10. No barrier towards the lower film was calculated, so this one may only rest on a shoulder on the way there.", "With the dopants in the middle, the bonds of a face's layer change by 0.34 Å, though the film passes our mark, so the values that count from it include that rearrangement.", "The undoped film may have such a lower form too, whether or not its own record has found one, so this doesn't show that the dopants cause it."]}, "run_times": ["a crystal's r²SCAN+rVV10 relaxation in VASP, with steps from PET-MAD, 2 runs (12 atoms): 246 to 473 s each on 16 vCPUs (AMD EPYC).", "a search of the faces with the learned potential PET-MAD, 2 runs (72 atoms): 333 to 535 s each on 16 vCPUs (AMD EPYC).", "a film's r²SCAN+rVV10 relaxation in VASP, with steps from PET-MAD, 13 runs (71 to 72 atoms): 840 to 2,205 s each on 16 vCPUs (AMD EPYC, Intel Xeon).", "a search of the dopants' sites with the learned potential PET-MAD, 12 runs (71 atoms): 265 to 983 s each on 32 vCPUs (AMD EPYC, Intel Xeon).", "a search of the dopants' sites with the learned potential PET-MAD, 6 runs (71 atoms): 33 to 166 s each on 8 vCPUs (AMD EPYC, Intel Xeon).", "a film's single points in VASP, in r²SCAN+rVV10, r²SCAN, PBEsol and the LDA, with Bader's charges by critic2, 4 runs (71 to 72 atoms): 1,147 to 1,402 s each on 16 vCPUs (AMD EPYC, Intel Xeon).", "a film's one-shot HSE06 single point in VASP, after one in r²SCAN+rVV10, 4 runs (71 to 72 atoms): 998 to 1,583 s each on 32 vCPUs (AMD EPYC).", "a crystal's single points in VASP, in r²SCAN+rVV10, r²SCAN, PBEsol and the LDA, with Bader's charges by critic2, 2 runs (4 to 12 atoms): 53 to 261 s each on 8 vCPUs (AMD EPYC).", "a crystal's one-shot HSE06 single point in VASP, after one in r²SCAN+rVV10, 3 runs (4 to 12 atoms): 38 to 313 s each on 8 vCPUs (AMD EPYC).", "a crystal's r²SCAN+rVV10 relaxation in VASP, with steps from PET-MAD (4 atoms): 88 s on 8 vCPUs (AMD EPYC).", "a crystal's single points in VASP, in r²SCAN+rVV10, r²SCAN, PBEsol and the LDA, with Bader's charges by critic2 (12 atoms): 176 s on 16 vCPUs (AMD EPYC)."]}